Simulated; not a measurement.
{"formula": "Pd8Bi2Te", "space_group": "C2/m", "property": "electric field gradients and quadrupole couplings", "method": {"name": "r²SCAN", "program": "our DFT code", "known_error": "In our tests on 74 crystals, 83 quadrupole couplings of various elements lay typically 10% from the measured ones, and within 25% four times in five, though small ones can be far off."}, "notes": ["The gradients are for atoms at rest. Vzz is the tensor's principal value of largest size. A coupling is the size of eQVzz/h, for the isotope's tabulated quadrupole moment Q (Stone, IAEA, INDC(NDS)-0833, 2021, and for Bi arXiv:2503.19488). A site's number counts its element's sites in the structure's order. The gradients are calculated with harder PAW data than usual, which can change the gradients at elements other than Bi by about a tenth.", "Spin–orbit coupling is left out, which can move the gradients at and beside Bi and Te. In our tests it moved some heavy elements' by next to nothing, and Bi's in Bi₂Se₃ by over half."], "caution": "Some of these results are doubtful; see the notes after them.", "values": {"sites": {"Pd1": {"Vzz_1e21_V_per_m2": 4.16, "asymmetry": 0.22, "isotope": "105Pd", "quadrupole_coupling_size_MHz": 66.5, "highest_NQR_line_MHz": 19.8}, "Pd2": {"Vzz_1e21_V_per_m2": 2.04, "asymmetry": 0.82, "isotope": "105Pd", "quadrupole_coupling_size_MHz": 32.6, "highest_NQR_line_MHz": 8.88}, "Pd3": {"Vzz_1e21_V_per_m2": 3.08, "asymmetry": 0.4, "isotope": "105Pd", "quadrupole_coupling_size_MHz": 49.1, "highest_NQR_line_MHz": 14.3}, "Pd4": {"Vzz_1e21_V_per_m2": 4.07, "asymmetry": 0.91, "isotope": "105Pd", "quadrupole_coupling_size_MHz": 65.0, "highest_NQR_line_MHz": 17.4}, "Bi": {"Vzz_1e21_V_per_m2": -17.4, "asymmetry": 0.51, "Vzz_axis": "towards a neighbouring Pd", "isotope": "209Bi", "quadrupole_coupling_size_MHz": 178, "highest_NQR_line_MHz": 29.0}, "Te": {"Vzz_1e21_V_per_m2": -3.73, "asymmetry": 0.35}}}, "structure": {"cell": {"a": 15.115, "b": 4.386, "c": 6.038, "beta": 103.43}, "sites": [["Pd", "4i", 0.0853, 0, 0.4402], ["Pd", "4i", 0.1657, 0, 0.9191], ["Pd", "4i", 0.3402, 0, 0.7943], ["Pd", "4i", 0.473, 0, 0.2508], ["Bi", "4i", 0.3, 0, 0.3298], ["Te", "2a", 0, 0, 0]], "relaxed_in": "r²SCAN", "starting_structure": "a calculated one from the Alexandria database"}, "ground_state": {"method": "r²SCAN", "program": "our DFT code", "energy_above_hull_meV_per_atom": 33, "magnetic_order": "none"}, "notes_on_the_results": {"notes": ["By Löwdin's projections, Bi's p orbital along the axis of Vzz holds 1.09 electrons, and the two across it 1.02 each on average. These counts move charge from anions to cations, so they compare only between sites with like neighbours, and to about 0.03 electron. In our tests an imbalance of under 0.2 electron followed the gradient poorly.", "The gradient at Pd1, Pd2, Pd3 and Pd4 is what is left of large parts that cancel. In our repeats of gradients over 0.3 × 10²¹ V/m² that passed our other checks, our DFT code's and VASP's sizes differed by over a quarter at 3 of 36 sites of Pd and 12 of 55 of Pt.", "At Pd1, Pd2, Pd3, Pd4 and Te, a coarser mesh of k-points may change the gradient by up to a quarter, or by 0.04 × 10²¹ V/m² where it is small.", "Where the asymmetry is near 1, Vzz's sign and axis say little."]}, "run_times": {"this_property": ["Our DFT code, r²SCAN single point with electric field gradients, 2 runs (11 atoms, 800 eV cutoff): 46 s (450 k-points) and 83 s (1,125 k-points) on 16 vCPUs (AMD EPYC).", "Our DFT code, r²SCAN single point (11 atoms, 450 k-points): 33 s on 16 vCPUs (AMD EPYC).", "Together these used 43 vCPU-minutes."]}}